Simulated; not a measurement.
{"material": "amorphous SiO₂/largely crystalline HfO₂ with an oxide layer of 50% Dy and 50% Li", "family": "dipole layers between amorphous silica and largely crystalline hafnia", "design": {"dopant": "Li", "codopant": "Dy", "share": 50}, "added_cations_1e14_per_cm2": {"Dy": 3.63, "Li": 3.63}, "method": "Learned potentials made this structure. NEP89 quenched the two films, and PET-MAD relaxed them, and then, with every mass set to 25 u, melted the middle of the stack at 5000 K, held it at 3200 K for 4.5 ps, cooled it to 1400 K in 9 ps and then to 100 K, and relaxed it. r²SCAN in our DFT code at 500 eV (PAW, Γ point, dipole correction) then relaxed it for up to 12 steps, towards 0.12 eV/Å. Atoms tagged 0 stayed where the potentials put them, and those tagged 2 moved as one body. The undoped stacks' and crystalline oxides' values were calculated beforehand in our DFT code, with the same PAW files. A threshold shift is the vacuum step of a blank, which is the same stack with a layer of HfO₂, less this stack's. The learned potential is poor for open 4f shells, so it melted Y in place of Dy, and only the DFT relaxation tells the two apart. There Dy is trivalent, with its 4f electrons held in the core, so their levels are left out of the gap.", "check_against_measurements": "This method missed its check: for six elements, differences between mean shifts were 0.32 V off, where 0.25 was allowed and predicting no change gives 0.44. That supports a large change's direction, and not its size. The other quantities are unchecked. Measured with Dy alone, in other stacks: about −0.25 V from a 1 nm cap, of which an unknown share reached the interface (Van Elshocht et al., Journal of Vacuum Science and Technology B 27, 209, 2009). No measured shift was compared for Li.", "limits": "There is no silicon channel, gate metal or fixed charge, and the layer was put at the interface by hand. The potentials have no explicit long-range electrostatics. PET-MAD's energies favour large dipoles more than r²SCAN's do, so it probably exaggerates differences between layers. The slab's free faces can set its gap. The melt's height is fixed by an assumed volume for each oxide, which the added thickness mostly repeats.", "note": "This is one small glass. Its step scatters from glass to glass by 0.6 to 1.2 V, depending on the layer, so only the mean of many is a prediction. A state's shares are as our DFT code divides it among the atoms, and another division would give other shares.", "caution": "Some of these results are doubtful; see the notes after them.", "zero_of_the_shifts": "The blank only adds HfO₂ to HfO₂, which should shift nothing, yet its vacuum step lies 0.26 ± 0.05 V from that of the stack with no layer, for an unknown cause. So the zero of these shifts is unsure by about that much, and those from the blank were mostly more negative than the measured ones.", "threshold_shift_of_all_cells_V": {"mean": -0.614, "standard_error": 0.071, "cells": 128, "mean_from_the_stack_with_no_layer": -0.349}, "r2SCAN": {"vacuum_step_hafnia_less_silica_eV": 0.113, "slab_gap_eV": 3.774, "highest_filled_state_shares": {"Si": 0.0, "O": 0.95, "Hf": 0.05, "Li": 0.0, "Dy": 0.0}, "lowest_empty_state_shares": {"Si": 0.06, "O": 0.55, "Hf": 0.35, "Li": 0.01, "Dy": 0.03}, "threshold_shift_V": -1.586, "largest_force_left_eV_per_angstrom": 0.076, "dopants": {"Dy": {"effective_coordination_number": 5.2, "oxygen_bond_angstrom": 2.267, "share_of_its_oxygens_on_Si": 0.39, "share_of_its_oxygens_on_Hf": 0.72}, "Li": {"effective_coordination_number": 2.62, "oxygen_bond_angstrom": 1.94, "share_of_its_oxygens_on_Si": 0.67, "share_of_its_oxygens_on_Hf": 0.83}}, "Si_O_Si_bridges": 38, "oxygens_on_one_Si": 20, "O_O_bonds": 0}, "structure_from_the_learned_potentials": {"cell_angstrom": [10.5, 10.5, 28.0], "elements": "Si Si O O O O O Si O O Si O O O Si O O O Si O O Si Si O O O O Si O O O O Si O Si O Si O Si O O O O O Si O Si Si Si O O Si Si O O O O O O Si O O O O O Si O Si Si O Si O O O O Hf O Hf Hf Hf O O O O O O Hf Hf Hf O O O Hf Hf Hf O O O O O Hf O O O O Hf Hf O O Hf O Hf O O O Hf Hf O O O Hf Hf O O Hf O Hf Hf O Hf O Hf O O O O O O O O O O O O Li O Li O O Dy Li Dy O O O O O Li Dy Dy", "tags": "0001110101000000110010010001101100011110110111111000000001011011000101102221221221121121121221121121222211112222121212121211112221221111111122221111111111111111", "positions_angstrom": [[7.484, 8.54, 6.046], [7.099, 0.85, 6.035], [1.597, 6.34, 5.704], [1.464, 3.033, 9.885], [4.754, 4.514, 12.234], [8.427, 10.417, 11.426], [4.735, 9.194, 8.713], [1.292, 7.873, 10.92], [6.748, 2.186, 5.168], [4.052, 7.474, 13.397], [2.865, 2.581, 6.171], [6.34, 3.605, 7.279], [8.898, 7.745, 6.093], [1.711, 3.65, 5.734], [1.023, 4.974, 6.345], [5.766, 0.5, 6.934], [1.771, 7.818, 12.425], [6.394, 7.237, 11.258], [5.43, 6.338, 5.81], [4.28, 2.982, 5.531], [6.474, 1.692, 11.803], [6.027, 9.98, 8.185], [9.657, 0.68, 7.865], [9.953, 2.945, 11.531], [5.428, 6.012, 7.425], [2.886, 7.628, 7.661], [1.308, 4.886, 7.947], [3.577, 3.739, 11.378], [0.888, 6.345, 10.453], [9.919, 5.189, 6.154], [6.673, 0.257, 9.456], [7.78, 3.884, 14.196], [6.574, 5.019, 8.062], [10.076, 2.051, 8.659], [5.82, 3.424, 5.738], [0.404, 0.483, 11.35], [6.858, 0.318, 11.06], [7.66, 5.013, 11.947], [7.737, 5.36, 13.563], [6.456, 7.503, 5.38], [1.64, 5.821, 14.274], [9.779, 4.508, 9.476], [7.07, 8.876, 7.594], [9.226, 6.019, 13.775], [7.298, 6.045, 10.723], [6.558, 5.007, 9.672], [4.926, 5.216, 16.719], [0.284, 2.837, 16.133], [9.831, 10.052, 10.614], [3.097, 2.569, 7.77], [2.08, 8.963, 5.574], [1.762, 10.338, 6.405], [2.645, 7.499, 6.056], [8.332, 1.097, 7.054], [2.472, 10.2, 7.849], [7.482, 9.965, 5.234], [10.321, 6.966, 8.104], [2.416, 8.64, 10.007], [4.007, 6.961, 5.367], [10.066, 6.11, 9.514], [10.327, 8.551, 10.865], [2.395, 1.121, 5.65], [9.511, 10.089, 9.032], [3.564, 4.236, 9.786], [0.201, 0.15, 6.734], [9.241, 6.435, 6.983], [7.943, 5.784, 7.674], [10.334, 3.046, 9.949], [3.154, 8.936, 8.582], [8.684, 6.656, 10.17], [2.379, 3.743, 8.754], [5.884, 4.93, 5.082], [5.649, 4.154, 20.902], [5.651, 7.654, 20.895], [8.177, 0.661, 21.096], [7.072, 7.774, 18.135], [8.174, 7.659, 21.093], [4.393, 0.654, 22.479], [5.734, 0.463, 18.626], [9.642, 4.157, 22.491], [2.923, 7.651, 21.086], [2.635, 8.094, 15.85], [1.999, 6.736, 18.214], [0.402, 0.667, 20.898], [3.898, 5.156, 15.485], [8.926, 7.518, 18.647], [4.394, 4.152, 22.484], [5.976, 8.115, 13.021], [3.545, 5.597, 13.55], [5.682, 2.406, 22.859], [6.619, 2.332, 19.2], [0.398, 4.154, 20.908], [9.643, 7.657, 22.48], [6.757, 9.96, 15.547], [7.332, 2.56, 15.615], [3.243, 2.4, 22.914], [7.62, 8.893, 13.859], [6.894, 1.007, 17.004], [0.434, 9.409, 22.842], [0.041, 7.276, 16.528], [1.811, 9.405, 21.375], [0.4, 7.653, 20.897], [2.927, 0.657, 21.088], [3.244, 9.402, 22.9], [3.755, 0.33, 18.199], [4.866, 0.917, 13.068], [5.998, 4.166, 18.892], [8.204, 0.866, 14.764], [8.493, 5.912, 22.912], [9.646, 0.658, 22.482], [5.653, 0.664, 20.9], [1.807, 2.404, 21.388], [0.258, 2.773, 14.443], [5.682, 9.405, 22.846], [1.148, 1.584, 16.683], [7.059, 5.907, 21.384], [1.675, 0.696, 18.432], [8.174, 4.158, 21.105], [4.198, 4.507, 18.051], [3.244, 5.907, 22.91], [0.239, 8.129, 18.514], [7.061, 9.409, 21.383], [10.414, 10.027, 18.011], [5.296, 6.727, 17.181], [1.602, 6.152, 16.315], [5.656, 1.843, 14.613], [4.391, 7.652, 22.474], [1.806, 5.902, 21.387], [8.495, 9.408, 22.911], [2.371, 8.917, 13.972], [0.433, 5.909, 22.858], [7.058, 2.408, 21.39], [0.404, 9.536, 14.171], [6.524, 6.32, 13.976], [6.922, 9.456, 19.283], [1.833, 2.396, 19.299], [6.263, 4.215, 16.702], [1.971, 9.245, 19.21], [7.877, 8.48, 16.383], [6.918, 5.86, 19.189], [8.495, 2.407, 22.918], [5.682, 5.906, 22.851], [0.434, 2.404, 22.861], [2.923, 4.153, 21.102], [2.338, 3.912, 18.44], [9.21, 2.694, 16.592], [6.455, 3.529, 11.873], [2.973, 0.117, 13.199], [5.596, 9.293, 17.235], [9.916, 0.93, 13.362], [9.104, 0.831, 17.502], [0.269, 4.484, 13.025], [5.179, 9.672, 14.325], [3.716, 2.156, 11.69], [5.749, 9.868, 11.81], [0.989, 4.243, 16.628], [2.328, 4.419, 12.229], [2.223, 0.933, 11.54], [9.386, 8.011, 14.806], [3.617, 8.407, 17.783]]}, "structure_after_r2SCAN": {"cell_angstrom": [10.5, 10.5, 28.0], "elements": "Si Si O O O O O Si O O Si O O O Si O O O Si O O Si Si O O O O Si O O O O Si O Si O Si O Si O O O O O Si O Si Si Si O O Si Si O O O O O O Si O O O O O Si O Si Si O Si O O O O Hf O Hf Hf Hf O O O O O O Hf Hf Hf O O O Hf Hf Hf O O O O O Hf O O O O Hf Hf O O Hf O Hf O O O Hf Hf O O O Hf Hf O O Hf O Hf Hf O Hf O Hf O O O O O O O O O O O O Li O Li O O Dy Li Dy O O O O O Li Dy Dy", "tags": "0001110101000000110010010001101100011110110111111000000001011011000101102221221221121121121221121121222211112222121212121211112221221111111122221111111111111111", "positions_angstrom": [[7.484, 8.54, 6.046], [7.099, 0.85, 6.035], [1.597, 6.34, 5.704], [1.49, 3.036, 9.861], [4.795, 4.679, 12.128], [8.502, 10.557, 11.343], [4.735, 9.194, 8.713], [1.28, 7.909, 10.936], [6.748, 2.186, 5.168], [4.119, 7.644, 13.282], [2.865, 2.581, 6.171], [6.34, 3.605, 7.279], [8.898, 7.745, 6.093], [1.711, 3.65, 5.734], [1.023, 4.974, 6.345], [5.766, 0.5, 6.934], [1.804, 7.86, 12.423], [6.383, 7.323, 11.154], [5.43, 6.338, 5.81], [4.28, 2.982, 5.531], [6.545, 1.823, 11.658], [6.027, 9.98, 8.185], [9.657, 0.68, 7.865], [9.99, 2.941, 11.529], [5.428, 6.012, 7.425], [2.886, 7.628, 7.661], [1.308, 4.886, 7.947], [3.633, 3.868, 11.298], [0.856, 6.381, 10.482], [9.919, 5.189, 6.154], [6.72, 0.307, 9.384], [8.031, 4.058, 14.109], [6.574, 5.019, 8.062], [10.076, 2.051, 8.659], [5.82, 3.424, 5.738], [0.506, 0.543, 11.188], [6.934, 0.43, 10.978], [7.692, 5.112, 11.888], [7.84, 5.522, 13.481], [6.456, 7.503, 5.38], [1.686, 5.905, 14.16], [9.8, 4.515, 9.498], [7.07, 8.876, 7.594], [9.311, 6.237, 13.594], [7.286, 6.113, 10.667], [6.553, 5.028, 9.661], [5.042, 5.36, 16.535], [0.408, 2.951, 15.996], [9.887, 10.097, 10.567], [3.097, 2.569, 7.77], [2.08, 8.963, 5.574], [1.762, 10.338, 6.405], [2.645, 7.499, 6.056], [8.332, 1.097, 7.054], [2.472, 10.2, 7.849], [7.482, 9.965, 5.234], [10.321, 6.966, 8.104], [2.398, 8.641, 9.991], [4.007, 6.961, 5.367], [10.061, 6.12, 9.517], [10.317, 8.597, 10.929], [2.395, 1.121, 5.65], [9.546, 10.048, 8.988], [3.572, 4.334, 9.698], [0.201, 0.15, 6.734], [9.241, 6.435, 6.983], [7.943, 5.784, 7.674], [10.361, 3.041, 9.949], [3.154, 8.936, 8.582], [8.673, 6.707, 10.101], [2.387, 3.763, 8.733], [5.884, 4.93, 5.082], [5.868, 4.277, 20.653], [5.87, 7.777, 20.646], [8.395, 0.783, 20.847], [7.256, 7.88, 17.969], [8.392, 7.782, 20.844], [4.611, 0.777, 22.23], [5.899, 0.582, 18.431], [9.861, 4.279, 22.242], [3.141, 7.774, 20.837], [2.755, 8.259, 15.718], [2.174, 6.82, 18.063], [0.62, 0.79, 20.649], [3.949, 5.363, 15.348], [9.105, 7.6, 18.434], [4.612, 4.275, 22.236], [6.052, 8.236, 12.922], [3.566, 5.774, 13.411], [5.901, 2.529, 22.61], [6.814, 2.455, 18.952], [0.617, 4.277, 20.659], [9.861, 7.78, 22.231], [6.92, 10.048, 15.403], [7.447, 2.686, 15.444], [3.462, 2.523, 22.665], [7.723, 8.964, 13.715], [7.014, 1.133, 16.784], [0.653, 9.532, 22.593], [0.201, 7.383, 16.353], [2.029, 9.528, 21.126], [0.619, 7.776, 20.649], [3.145, 0.78, 20.84], [3.462, 9.525, 22.651], [3.926, 0.433, 17.97], [4.957, 1.064, 12.959], [6.178, 4.284, 18.656], [8.267, 1.008, 14.514], [8.711, 6.035, 22.664], [9.864, 0.781, 22.234], [5.872, 0.787, 20.651], [2.025, 2.527, 21.139], [0.39, 2.932, 14.311], [5.9, 9.528, 22.598], [1.288, 1.689, 16.485], [7.277, 6.03, 21.136], [1.848, 0.808, 18.229], [8.392, 4.28, 20.856], [4.348, 4.634, 17.865], [3.462, 6.03, 22.662], [0.407, 8.236, 18.333], [7.28, 9.532, 21.134], [10.574, 10.132, 17.834], [5.444, 6.856, 17.005], [1.742, 6.233, 16.191], [5.731, 2.132, 14.398], [4.61, 7.774, 22.226], [2.025, 6.024, 21.138], [8.714, 9.53, 22.662], [2.469, 9.087, 13.873], [0.651, 6.032, 22.61], [7.277, 2.531, 21.141], [0.527, 9.74, 14.038], [6.592, 6.436, 13.896], [7.161, 9.609, 19.042], [2.034, 2.516, 19.058], [6.369, 4.35, 16.456], [2.165, 9.355, 18.986], [8.07, 8.606, 16.22], [7.119, 5.961, 18.955], [8.713, 2.53, 22.67], [5.901, 6.028, 22.602], [0.653, 2.527, 22.613], [3.141, 4.276, 20.853], [2.464, 4.082, 18.276], [9.336, 2.772, 16.436], [6.491, 3.638, 11.897], [3.067, 0.256, 13.054], [5.769, 9.397, 17.058], [10.04, 1.128, 13.223], [9.247, 0.966, 17.427], [0.304, 4.63, 12.935], [5.308, 9.847, 14.213], [3.805, 2.291, 11.577], [5.834, 9.981, 11.718], [1.097, 4.35, 16.527], [2.367, 4.528, 12.118], [2.317, 1.062, 11.396], [9.563, 8.179, 14.647], [3.788, 8.521, 17.618]]}, "notes_on_the_results": {"known_limit": "Where our DFT code holds a lanthanide's 4f shell in the core, it uses pslibrary's PAW files with an added f projector. That projector was set by agreement with VASP, so a repeat in VASP isn't wholly independent. "}, "run_times": ["melt and quench of 2 cells with the learned potential PET-MAD, 64 runs (160 atoms): 2,082 to 7,195 s each on 4 vCPUs (AMD EPYC, Intel Xeon).", "r²SCAN relaxation in our DFT code, 128 runs (160 atoms): 103 to 866 s each on 16 vCPUs (AMD EPYC, Intel Xeon).", "HSE06 single point in our DFT code, 4 runs (160 atoms): 633 to 886 s each on 16 vCPUs (AMD EPYC, Intel Xeon)."]}